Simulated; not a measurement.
{"formula": "MgRuSi", "space_group": "I4mm", "property": "plasma frequency and Fermi velocity", "method": {"name": "r²SCAN", "program": "The DFT code and BoltzTraP2 26.3.1", "known_error": "In our tests on 28 metals, its plasma frequencies missed the measured ones by 13% in the median and were mostly too high, most of all in the magnets Fe and FeSn, at 1.7 and 2.6 times the measured."}, "notes": ["BoltzTraP2 interpolated the bands from 380 irreducible k-points. The sums over the Fermi surface are at 300 K, without spin–orbit coupling. The plasma frequency is Drude's, unscreened. All electrons are taken to have one mean free path λ, which isn't calculated. Correlations that make electrons heavier are left out."], "caution": "Some of these results are doubtful; see the notes after them.", "values": {"plasma_frequency_eV": 1.28, "rms_fermi_velocity_1e5_m_per_s": 3.2, "resistivity_times_mean_free_path_1e-16_ohm_m2": 117, "lowest_plasma_frequency_eV": 1.14, "highest_plasma_frequency_eV": 1.53, "resistivity_times_mean_free_path_along_best_axis_1e-16_ohm_m2": 95.9, "resistivity_times_mean_free_path_along_worst_axis_1e-16_ohm_m2": 131}, "structure": {"cell": {"a": 3.081, "c": 9.199}, "sites": [["Mg", "2a", 0, 0, 0], ["Ru", "2a", 0, 0, 0.3091], ["Si", "2a", 0, 0, 0.6937]], "relaxed_in": "r²SCAN", "starting_structure": "a calculated one from the Open Quantum Materials Database"}, "ground_state": {"method": "r²SCAN", "program": "dft", "energy_above_hull_meV_per_atom": 43, "magnetic_order": "none"}, "notes_on_the_results": {"notes": ["The plasma frequency is 1.14 eV in the ab plane and 1.53 along c, with a root mean square of 1.28. On their own k-mesh, these sums have 0.090 states per eV and atom at the Fermi level.", "The resistivity times λ is 131 × 10⁻¹⁶ Ω m² in the ab plane and 95.9 along c, with a harmonic mean of 117.", "In this method it has few carriers, whose number rests on a slight overlap of the bands, so these figures are only rough.", "The remaining notes are on the crystal's structure and ground state.", "The crystal lies 43 meV per atom above another structure of this formula, one from OQMD in space group Pnma."]}, "run_times": {"this_property": ["r²SCAN single point with band energies, 3 runs (3 atoms, 972 k-points): from 15 s (bands at 161 k-points) to 16 s (bands at 320 k-points) on 4 vCPUs (Intel Xeon), summing to 47 s.", "BoltzTraP2, band interpolation and Boltzmann transport, 2 runs (3 atoms, 2 bands): 5 s (161 irreducible k-points) and 5 s (380 irreducible k-points) on 4 vCPUs (AMD EPYC).", "Together these used 3.8 vCPU-minutes."]}}